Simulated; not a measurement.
{"formula": "Ba2PdGa4Ge3", "space_group": "P-4m2", "property": "electric field gradients and quadrupole couplings", "method": {"name": "r²SCAN", "program": "our DFT code", "known_error": "In our tests on 74 crystals, 83 quadrupole couplings of various elements lay typically 10% from the measured ones, and within 25% four times in five, though small ones can be far off."}, "notes": ["The gradients are for atoms at rest. Vzz is the tensor's principal value of largest size. A coupling is the size of eQVzz/h, for the isotope's tabulated quadrupole moment Q (Stone, IAEA, INDC(NDS)-0833, 2021). A site's number counts its element's sites in the structure's order.", "The gradient at Pd is what is left of large parts that cancel. In our repeats of gradients over 0.3 × 10²¹ V/m² that passed our other checks, our DFT code's and VASP's sizes differed by over a quarter at 3 of 36 sites of Pd and 12 of 55 of Pt."], "caution": "Some of these results are doubtful; see the notes after them.", "structure": {"cell": {"a": 4.615, "c": 10.536}, "sites": [["Ba", "2g", 0, 0.5, 0.2476], ["Pd", "1a", 0, 0, 0], ["Ga", "1c", 0.5, 0.5, 0.5], ["Ga", "1d", 0, 0, 0.5], ["Ga", "2g", 0, 0.5, 0.884], ["Ge", "1b", 0.5, 0.5, 0], ["Ge", "2g", 0, 0.5, 0.6282]], "relaxed_in": "r²SCAN", "starting_structure": "a calculated one from the Alexandria database"}, "values": {"sites": {"Ba": {"Vzz_1e21_V_per_m2": -3.99, "asymmetry": 0.36, "isotope": "137Ba", "quadrupole_coupling_size_MHz": 22.8, "highest_NQR_line_MHz": 11.6}, "Pd": {"Vzz_1e21_V_per_m2": -3.7, "asymmetry": 0.0, "isotope": "105Pd", "quadrupole_coupling_size_MHz": 59.1, "highest_NQR_line_MHz": 17.7}, "Ga1": {"Vzz_1e21_V_per_m2": -3.01, "asymmetry": 0.0, "Vzz_axis": "along c", "isotope": "69Ga", "quadrupole_coupling_size_MHz": 12.4, "highest_NQR_line_MHz": 6.21}, "Ga2": {"Vzz_1e21_V_per_m2": -3.43, "asymmetry": 0.0, "Vzz_axis": "along c", "isotope": "69Ga", "quadrupole_coupling_size_MHz": 14.2, "highest_NQR_line_MHz": 7.1}, "Ga3": {"Vzz_1e21_V_per_m2": -6.35, "asymmetry": 0.27, "Vzz_axis": "at right angles to c", "isotope": "69Ga", "quadrupole_coupling_size_MHz": 26.3, "highest_NQR_line_MHz": 13.3}, "Ge1": {"Vzz_1e21_V_per_m2": -11.4, "asymmetry": 0.0, "isotope": "73Ge", "quadrupole_coupling_size_MHz": 53.9, "highest_NQR_line_MHz": 8.99}, "Ge2": {"Vzz_1e21_V_per_m2": -0.96, "asymmetry": 0.92, "isotope": "73Ge", "quadrupole_coupling_size_MHz": 4.55, "highest_NQR_line_MHz": 0.703}}}, "ground_state": {"method": "r²SCAN", "program": "our DFT code", "energy_above_hull_meV_per_atom": 85, "magnetic_order": "none"}, "notes_on_the_results": {"notes": ["By Löwdin's projections, Ga1's p orbital along the axis of Vzz holds 0.68 electrons, and the two across it 0.59 each on average; Ga2's p orbital along the axis of Vzz holds 0.67 electrons, and the two across it 0.58 each on average; Ga3's p orbital along the axis of Vzz holds 0.82 electrons, and the two across it 0.64 each on average. These counts move charge from anions to cations, so they compare only between sites with like neighbours, and to about 0.03 electron. In our tests an imbalance of under 0.2 electron followed the gradient poorly.", "At Ba, Pd, Ge1 and Ge2, a coarser mesh of k-points may change the gradient by up to a quarter, or by 0.04 × 10²¹ V/m² where it is small.", "Where the asymmetry is near 1, Vzz's sign and axis say little."]}, "run_times": {"this_property": ["Our DFT code, r²SCAN single point with electric field gradients (10 atoms, 1,800 k-points): 33 s on 16 vCPUs (AMD EPYC).", "Our DFT code, r²SCAN single point with electric field gradients (10 atoms, 784 k-points): 65 s on 4 vCPUs (AMD EPYC).", "Our DFT code, r²SCAN single point (10 atoms, 384 k-points): 54 s on 4 vCPUs (AMD EPYC).", "Together these used 17 vCPU-minutes."]}}